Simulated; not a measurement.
{"material": "amorphous Si₅₅Al₄₅ oxide", "family": "silicate glasses and oxynitrides", "design": {"base": "Si", "second": "Al", "second_percent": 45, "third": null, "third_percent": 0, "fourth": null, "fourth_percent": 0, "nitrogen": 0}, "nominal_atomic_percent": {"Al": 16.22, "O": 63.96, "Si": 19.82}, "method": "One cell of this glass, which learned potentials quenched from the melt and DFT then relaxed. One cell's values scatter about the glass's. Springs kept the hot anions from pairing. So fast a quench leaves more disorder than a real glass has, and the composition may really crystallise or unmix. VASP then calculated the cells in r²SCAN+rVV10 at one k-point, without spin. A cell counts as relaxed if no force is over 0.15 eV/Å. A learned potential proposes how the ions follow a strain or a field, and directions in which it slides are pinned. That can leave one cell's modulus a fifth too high. The moduli are Voigt's averages, an upper bound. Neighbours are counted within 1.32 times the cation's usual distance to its three nearest anions, and their means are over the cations. The mean bond length averages each kind of bond's median. The formation energy is from the elements' crystals and molecules, whose runs had their own cutoff and k-meshes, with no correction. The electrons' responses are plain r²SCAN's. The spectrum is of independent electrons on a finer mesh, with the empty bands raised by HSE06's shift. Tauc's line is fitted where α is 30,000 to 200,000 per cm, and no gap is given where it ends well below the cells' lowest transitions. The index is at 633 nm, from ε∞ in a finite field, with that spectrum's dispersion.", "check_against_measurements": {"summary": "Against measurements on dense films and bulk glasses of oxides and oxynitrides, this method's mean error, and its root-mean-square error in a change, were: density 1% low and 5% (45 cases); Young's modulus 18% low and 21% (29 cases); index 1% high and 3% (34 cases); dielectric constant κ 3% low and 37% (76 cases); Tauc gap 13% low and 23% (31 cases, and 1 with no value). Over amorphous materials of all sorts, they were 1% high and 2% for 50 bond lengths, and 1% high and 13% for 53 coordination numbers. No formation energy or thermal conductivity was compared.", "properties": {"density": {"bar": "met", "least_change_taken_as_resolved": "12%"}, "Young's modulus": {"bar": "missed, with an error in a change of 21% (23% among films), against a bar of 11% and 64% for predicting no change", "least_change_taken_as_resolved": "26%"}, "refractive index": {"bar": "missed, with an error in a change of 4.1% among films, against a bar of 3.5% and 19% for predicting no change", "least_change_taken_as_resolved": "7%"}, "dielectric constant κ": {"bar": "missed, with an error in a change of 37% (45% among films), against a bar of 15% and 90% for predicting no change", "least_change_taken_as_resolved": "57%"}, "Tauc gap": {"bar": "missed, with an error in a change of 23%, against a bar of 9% and 39% for predicting no change", "least_change_taken_as_resolved": "26%"}, "mean bond length": {"bar": "missed, with an error in a change of 2.7% among films, against a bar of 2% and 22% for predicting no change", "least_change_taken_as_resolved": "4%"}, "mean coordination number": {"bar": "missed, with an error in a change of 13% (15% among films), against a bar of 10% and 69% for predicting no change", "least_change_taken_as_resolved": "17%"}}}, "atoms_in_the_cell": {"Al": 16, "O": 62, "Si": 19}, "density_g_per_cm3": 2.515, "youngs_modulus_gpa": 72.193, "mean_coordination": 4.2, "mean_bond_length_angstrom": 1.707, "formation_energy_ev_per_atom": -3.024, "static_dielectric_constant": 5.395, "refractive_index": 1.536, "tauc_gap_ev": 6.263, "bulk_modulus_gpa": 50.192, "shear_modulus_gpa": 28.642, "electronic_dielectric_constant": 2.331, "hse06_gap_between_levels_at_gamma_ev": 5.811, "failures": [], "structure_from_the_learned_potential": {"cubic_cell_side_angstrom": 10.914, "positions_angstrom": {"Al": [[1.777, 3.787, 5.617], [2.492, 10.595, 1.797], [3.722, 2.736, 1.134], [6.212, 3.809, 10.896], [1.037, 3.475, 2.847], [4.71, 8.302, 2.205], [3.917, 6.857, 7.89], [8.254, 7.196, 3.669], [3.212, 8.95, 6.498], [7.929, 9.63, 4.717], [1.602, 0.475, 4.792], [5.719, 7.898, 5.249], [4.205, 5.695, 1.178], [7.354, 6.036, 0.969], [8.855, 3.492, 10.221], [3.674, 2.34, 4.161]], "O": [[9.847, 3.999, 8.926], [1.198, 7.133, 2.935], [7.947, 9.95, 0.34], [3.019, 1.129, 1.093], [3.101, 4.504, 0.56], [0.094, 6.191, 8.035], [8.091, 2.047, 7.205], [4.082, 9.939, 2.577], [3.412, 7.235, 1.581], [3.351, 9.035, 4.794], [5.601, 3.031, 1.549], [5.546, 8.331, 0.716], [2.813, 3.013, 2.753], [5.308, 1.798, 3.747], [6.178, 3.865, 6.839], [3.639, 9.534, 10.122], [3.694, 3.672, 5.446], [2.301, 7.662, 7.433], [0.677, 4.294, 1.343], [7.908, 4.479, 0.428], [5.562, 1.725, 8.065], [5.325, 7.417, 3.571], [9.587, 0.413, 2.149], [1.376, 10.351, 6.162], [7.888, 10.542, 6.18], [10.443, 2.647, 2.959], [8.39, 7.362, 0.677], [1.072, 4.774, 4.222], [1.35, 6.593, 0.297], [4.394, 7.152, 9.498], [4.711, 2.921, 10.323], [5.82, 9.773, 4.67], [9.759, 6.387, 3.817], [3.398, 0.584, 4.565], [7.529, 7.871, 5.154], [3.366, 1.07, 9.338], [1.085, 10.701, 3.181], [9.345, 2.297, 0.433], [5.732, 5.535, 0.338], [9.698, 9.84, 4.317], [8.05, 0.024, 8.836], [5.474, 5.809, 5.279], [7.19, 3.288, 9.356], [1.342, 10.372, 8.811], [7.179, 6.09, 2.769], [7.823, 2.174, 2.667], [7.845, 8.781, 2.832], [1.621, 2.229, 4.852], [4.718, 7.896, 6.7], [4.502, 5.169, 2.78], [1.374, 4.521, 9.6], [3.975, 5.231, 7.398], [0.976, 3.955, 7.087], [10.142, 8.983, 1.786], [5.931, 0.577, 10.368], [3.669, 10.178, 7.572], [6.214, 9.132, 9.331], [10.157, 0.395, 7.397], [10.772, 8.693, 7.425], [1.784, 9.147, 1.184], [0.735, 6.966, 5.55], [6.468, 4.067, 3.912]], "Si": [[0.303, 4.607, 8.387], [4.89, 1.519, 9.522], [4.87, 4.595, 6.245], [4.322, 10.187, 4.205], [6.791, 2.749, 7.831], [4.936, 8.523, 10.137], [7.064, 10.368, 9.96], [8.563, 8.822, 1.322], [0.41, 6.33, 4.098], [0.685, 7.345, 7.118], [6.368, 2.748, 2.997], [2.963, 10.476, 8.967], [9.319, 1.996, 2.016], [1.783, 7.594, 1.494], [0.415, 10.222, 7.476], [8.525, 0.472, 7.351], [1.541, 4.967, 0.208], [5.784, 5.568, 3.626], [10.385, 10.177, 2.903]]}}, "structure_relaxed_by_dft": {"cubic_cell_side_angstrom": 10.892, "positions_angstrom": {"Al": [[1.771, 3.77, 5.609], [2.5, 10.579, 1.789], [3.718, 2.74, 1.133], [6.207, 3.799, 10.871], [1.038, 3.472, 2.838], [4.715, 8.295, 2.198], [3.883, 6.856, 7.882], [8.241, 7.172, 3.657], [3.172, 8.953, 6.48], [7.915, 9.595, 4.703], [1.605, 0.455, 4.792], [5.704, 7.867, 5.259], [4.203, 5.69, 1.158], [7.355, 6.016, 0.962], [8.841, 3.457, 10.212], [3.656, 2.331, 4.16]], "O": [[9.822, 3.968, 8.915], [1.226, 7.118, 2.936], [7.942, 9.94, 0.328], [3.028, 1.131, 1.082], [3.093, 4.496, 0.556], [0.073, 6.174, 8.031], [8.072, 2.059, 7.164], [4.084, 9.925, 2.57], [3.422, 7.233, 1.562], [3.344, 9.008, 4.775], [5.591, 3.032, 1.548], [5.556, 8.326, 0.714], [2.805, 3.009, 2.748], [5.293, 1.799, 3.75], [6.163, 3.889, 6.841], [3.642, 9.534, 10.116], [3.683, 3.667, 5.434], [2.273, 7.658, 7.426], [0.665, 4.292, 1.342], [7.907, 4.457, 0.435], [5.541, 1.728, 8.032], [5.314, 7.402, 3.566], [9.549, 0.394, 2.196], [1.397, 10.293, 6.159], [7.88, 10.537, 6.143], [10.435, 2.631, 2.966], [8.377, 7.347, 0.664], [1.075, 4.759, 4.214], [1.347, 6.586, 0.291], [4.372, 7.142, 9.49], [4.703, 2.93, 10.298], [5.821, 9.748, 4.662], [9.748, 6.369, 3.781], [3.396, 0.576, 4.565], [7.514, 7.843, 5.141], [3.344, 1.088, 9.31], [1.092, 10.669, 3.183], [9.329, 2.257, 0.442], [5.733, 5.526, 0.33], [9.7, 9.767, 4.331], [8.044, 0.036, 8.802], [5.451, 5.812, 5.274], [7.182, 3.262, 9.342], [1.336, 10.346, 8.8], [7.163, 6.077, 2.755], [7.81, 2.176, 2.679], [7.832, 8.767, 2.824], [1.627, 2.206, 4.86], [4.684, 7.888, 6.692], [4.479, 5.165, 2.764], [1.371, 4.508, 9.579], [3.936, 5.229, 7.386], [0.961, 3.941, 7.068], [10.133, 8.958, 1.779], [5.924, 0.586, 10.339], [3.67, 10.161, 7.564], [6.203, 9.119, 9.292], [10.149, 0.413, 7.36], [10.719, 8.678, 7.417], [1.783, 9.139, 1.18], [0.723, 6.956, 5.543], [6.444, 4.073, 3.914]], "Si": [[0.293, 4.588, 8.371], [4.873, 1.527, 9.497], [4.845, 4.597, 6.24], [4.323, 10.164, 4.2], [6.776, 2.751, 7.809], [4.933, 8.513, 10.117], [7.057, 10.355, 9.925], [8.552, 8.808, 1.309], [0.419, 6.315, 4.088], [0.66, 7.33, 7.113], [6.354, 2.748, 3.0], [2.956, 10.463, 8.955], [9.303, 1.978, 2.031], [1.793, 7.586, 1.487], [0.408, 10.198, 7.467], [8.515, 0.487, 7.316], [1.534, 4.96, 0.206], [5.757, 5.575, 3.616], [10.375, 10.134, 2.916]]}}, "run_times": ["melt and quench on the learned potential PET-MAD-S 1.6 (with VASP's single points, to correct its pressure), 4 runs (100 atoms): 6,593 to 6,959 s each on 4 vCPUs (AMD EPYC).", "r²SCAN+rVV10 relaxation in VASP, 6 runs (97 to 100 atoms): 195 to 468 s each on 16 vCPUs (AMD EPYC, Intel Xeon).", "r²SCAN response to a field in VASP, 4 runs (97 to 100 atoms): 554 to 1,346 s each on 16 vCPUs (AMD EPYC, Intel Xeon).", "r²SCAN response to a field in VASP (again, by damped steps, as the Born charges had missed their sum rule), 4 runs (97 to 100 atoms): 1,381 to 2,627 s each on 16 vCPUs (AMD EPYC).", "r²SCAN+rVV10 force constants in VASP, 4 runs (97 to 100 atoms): 452 to 737 s each on 16 vCPUs (AMD EPYC).", "r²SCAN+rVV10 elastic constants in VASP, 6 runs (97 to 100 atoms): 549 to 1,027 s each on 16 vCPUs (AMD EPYC, Intel Xeon).", "HSE06 levels in VASP, 4 runs (97 to 100 atoms): 92 to 136 s each on 16 vCPUs (AMD EPYC, Intel Xeon).", "r²SCAN optical spectrum in VASP, 4 runs (97 to 100 atoms): 300 to 641 s each on 16 vCPUs (Intel Xeon).", "melt and quench on the learned potential PET-MAD-S 1.6, 2 runs (97 atoms): 6,291 to 6,544 s each on 4 vCPUs (AMD EPYC)."]}